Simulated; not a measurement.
{"formula": "FeC6O2N6H8", "space_group": "C2/m", "property": "Bader charges", "method": {"name": "r²SCAN+rVV10, with Bader's analysis of the density", "program": "our DFT code", "known_error": "In our tests on over 100 crystals, our DFT code's and VASP's mean charges of an element differed by 0.01 e in the median, and by about 0.3 e at most, in perchlorates, where our DFT code's match a calculation with all the electrons."}, "notes": ["Sites are numbered by element in the order of the structure's list, and are given only where an element's atoms differ by 0.05 e or more.", "A Bader charge is not an oxidation state: in a salt it's usually smaller, and in an alloy it also counts how the atoms share the space.", "Our own script averages the atoms' charges, and gives any maximum of the density on a bond between two like atoms of a non-metal or metalloid to those atoms.", "The remaining notes are on the crystal's structure and ground state.", "Without a U, the gap in r²SCAN+rVV10 of a compound with moments on an open d shell can be several times too narrow.", "r²SCAN+rVV10 can choose the wrong magnetic order, or give one to a crystal that really has none."], "values": {"mean_charges_e": {"Fe": 1.59, "C": 1.31, "O": -1.21, "N": -1.43, "H": 0.2}, "charges_of_unlike_sites_e": {"C1": 0.44, "C2": 1.75, "N1": -1.5, "N2": -1.4, "H1": 0.08, "H2": 0.63, "H3": 0.04}, "mean_basin_volumes_Å3": {"Fe": 9.0, "C": 8.4, "O": 14.2, "N": 18.5, "H": 5.4}}, "structure": {"cell": {"a": 11.922, "b": 7.385, "c": 6.346, "beta": 120}, "sites": [["Fe", "2a", 0, 0, 0], ["C", "4i", 0.2325, 0, 0.8823], ["C", "8j", 0.0831, 0.3473, 0.353], ["O", "4i", 0.1869, 0, 0.0523], ["N", "4i", 0.3758, 0, 0.5308], ["N", "8j", 0.0518, 0.2045, 0.264], ["H", "4i", 0.148, 0, 0.7003], ["H", "4i", 0.259, 0, 0.2216], ["H", "8j", 0.2097, 0.3786, 0.0936]], "relaxed_in": "r²SCAN+rVV10", "starting_structure": "a measured one from the Crystallography Open Database"}, "ground_state": {"method": "r²SCAN+rVV10", "program": "our DFT code", "energy_above_hull_meV_per_atom": 306, "magnetic_order": "antiferromagnetic"}, "run_times": {"this_property": ["Our DFT code, r²SCAN+rVV10 single point with Bader charges (46 atoms, 90 k-points, spin-polarised): 67 s on 16 vCPUs (AMD EPYC)."]}}